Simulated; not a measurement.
{"formula": "LaNiPdSn2", "space_group": "P4/nmm", "property": "Mössbauer parameters", "of": {"nucleus": "119Sn"}, "method": {"name": "r²SCAN", "program": "dft", "known_error": "In our tests its isomer shifts missed 27 measured ones by 0.12 mm/s on average, and its splittings were typically a quarter off, and too large for tin(II)."}, "notes": ["The parameters are for atoms at rest. Velocities are for the γ ray of 23.87 keV. The splitting has the sign of eQVzz, for the excited level's tabulated quadrupole moment Q of −132 mb (Stone, IAEA, INDC(NDS)-0833, 2021). A site's number counts its element's sites in the structure's order.", "The isomer shift is against CaSnO₃ or SnO₂, from the density at the nucleus by a straight line that is fitted to the measured shifts of 27 sites. How well it ranks similar crystals hasn't been tested.", "Spin–orbit coupling is left out, which can move the gradients at and beside Sn. In our tests it moved some heavy elements' by next to nothing, and Bi's in Bi₂Se₃ by over half."], "values": {"sites": {"Sn1": {"isomer_shift_mm_per_s": 1.72, "quadrupole_splitting_mm_per_s": 1.0, "Vzz_1e21_V_per_m2": -12.1, "asymmetry": 0, "Vzz_axis": "along c"}, "Sn2": {"isomer_shift_mm_per_s": 1.73, "quadrupole_splitting_mm_per_s": 0.01, "Vzz_1e21_V_per_m2": -0.125, "asymmetry": 0, "Vzz_axis": "along c (towards a neighbouring Ni)"}}, "mean_isomer_shift_mm_per_s": 1.73}, "structure": {"origin_choice": 2, "cell": {"a": 4.546, "c": 10.326}, "sites": [["La", "2c", 0.25, 0.25, 0.2488], ["Ni", "2c", 0.25, 0.25, 0.6183], ["Pd", "2a", 0.75, 0.25, 0], ["Sn", "2b", 0.75, 0.25, 0.5], ["Sn", "2c", 0.25, 0.25, 0.8611]], "relaxed_in": "r²SCAN", "starting_structure": "a guess, made by putting other elements into another crystal's structure, and relaxing or resizing it with learned potentials"}, "ground_state": {"method": "r²SCAN", "program": "dft", "energy_above_hull_meV_per_atom": 0, "magnetic_order": "none"}, "notes_on_the_results": {"notes": ["By Löwdin's projections, Sn1's valence shell holds 1.40 s and 2.92 p electrons, of which the p orbital along the axis of Vzz holds 1.10 electrons, and the two across it 0.91 each on average; Sn2's valence shell holds 1.38 s and 2.94 p electrons, of which the p orbital along the axis of Vzz holds 0.96 electrons, and the two across it 0.99 each on average. These counts move charge from anions to cations, so they compare only between sites with like neighbours, and to about 0.03 electron. In our tests an imbalance of under 0.2 electron followed the gradient poorly. In a few test crystals an s electron was worth about +3.6 mm/s of shift, and a p electron −0.4."]}, "run_times": {"this_property": ["r²SCAN single point with electric field gradients, 2 runs (10 atoms): 15 s (968 k-points) and 22 s (1,960 k-points) on 16 vCPUs (AMD EPYC).", "r²SCAN single point (10 atoms, 432 k-points): 37 s on 4 vCPUs (AMD EPYC).", "Together these used 12 vCPU-minutes."]}}